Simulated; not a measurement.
{"formula": "Zn2VO3(PO4)", "space_group": "Cm", "property": "elastic stiffness", "method": {"name": "r²SCAN, from the stresses under strains of about 1% with the atoms relaxed, at 0 K", "program": "dft", "known_error": "In our tests of r²SCAN on semiconductors and insulators without moments, the bulk modulus was typically 6% from the measured one (167 crystals), and the shear modulus 4%, mostly too high (57)."}, "notes": ["The constants are the independent ones, in Voigt's notation, with x along a and y in the plane of a and b.", "The first three moduli are a polycrystal's, as Hill's means of Reuss's and Voigt's bounds, and they give the sound speeds and the Debye temperature. The hydrostatic bulk modulus is a single crystal's, in the limit of zero pressure. The minimum conductivity is Cahill's estimate of what vibrations alone would carry in the same solid fully disordered, at high temperature, and isn't the crystal's.", "An elastically stable crystal can still have unstable vibrations.", "The remaining notes are on the crystal's structure and ground state.", "In our tests on thirteen oxides of pentavalent V, the gap in r²SCAN was from 13% narrower than the measured one to 30% wider, and more often wider."], "caution": "Some of these results are doubtful; see the notes after them.", "structure": {"cell": {"a": 6.43, "b": 8.359, "c": 4.78, "beta": 104.33}, "sites": [["Zn", "4b", 0, 0.1913, 0], ["V", "2a", 0.2612, 0, 0.596], ["P", "2a", 0.7231, 0, 0.4063], ["O", "2a", 0.1135, 0, 0.2444], ["O", "2a", 0.5249, 0, 0.5378], ["O", "2a", 0.9164, 0, 0.6752], ["O", "4b", 0.221, 0.3487, 0.2261], ["O", "4b", 0.2645, 0.1706, 0.7902]], "relaxed_in": "r²SCAN", "starting_structure": "a calculated one from the Open Quantum Materials Database"}, "values": {"bulk_modulus_GPa": 121, "shear_modulus_GPa": 34.0, "young_modulus_GPa": 93.3, "poisson_ratio": 0.37, "elastically_stable": true, "elastic_constants_GPa": {"C11": 148, "C12": 93.1, "C13": 108, "C22": 192, "C23": 119, "C33": 212, "C44": 59.5, "C55": 44.0, "C66": 19.9, "C15": 34.7, "C25": 13.2, "C35": 11.8, "C46": -17.7}, "density_g_per_cm3": 4.33, "hydrostatic_bulk_modulus_GPa": 110, "bulk_modulus_bounds_GPa": [110, 133], "shear_modulus_bounds_GPa": [27.9, 40.1], "universal_anisotropy_index": 2.4, "bulk_over_shear_modulus": 3.57, "young_moduli_along_x_y_z_GPa": [68.0, 113, 111], "linear_compressibilities_along_x_y_z_per_TPa": [6.27, 2.19, 0.61], "longitudinal_sound_speed_km_per_s": 6.2, "transverse_sound_speed_km_per_s": 2.8, "mean_sound_speed_km_per_s": 3.16, "debye_temperature_K": 419, "minimum_lattice_thermal_conductivity_W_per_m_K": 1.3}, "ground_state": {"method": "r²SCAN", "program": "dft", "energy_above_hull_meV_per_atom": 6, "magnetic_order": "none"}, "notes_on_the_results": {"notes": ["The crystal is so anisotropic that its polycrystal's shear modulus, and what follows from that, is only a rough guide."]}, "run_times": {"this_property": ["r²SCAN relaxation in a fixed cell for the elastic constants, 9 runs (11 atoms, 150 k-points): from 10 s (2 steps) to 41 s (6 steps) on 16 vCPUs (Intel Xeon), summing to 3.1 min."]}}